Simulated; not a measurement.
{"material": "amorphous SiO₂/largely crystalline HfO₂ with an oxide layer of 75% Lu and 25% Ga", "family": "dipole layers between amorphous silica and largely crystalline hafnia", "design": {"dopant": "Ga", "codopant": "Lu", "share": 75}, "added_cations_1e14_per_cm2": {"Ga": 1.81, "Lu": 5.44}, "method": "Learned potentials made this structure. NEP89 quenched the two films, and PET-MAD relaxed them, and then, with every mass set to 25 u, melted the middle of the stack at 5000 K, held it at 3200 K for 4.5 ps, cooled it to 1400 K in 9 ps and then to 100 K, and relaxed it. r²SCAN at 500 eV (PAW, Γ point, dipole correction) then relaxed it for up to 12 steps, towards 0.12 eV/Å. Atoms tagged 0 stayed where the potentials put them, and those tagged 2 moved as one body. The undoped stacks' and crystalline oxides' values were calculated beforehand in the DFT code, with the same PAW files. A threshold shift is the vacuum step of a blank, which is the same stack with a layer of HfO₂, less this stack's.", "check_against_measurements": "This method missed its check: for six elements, differences between mean shifts were 0.32 V off, where 0.25 was allowed and predicting no change gives 0.44. That supports a large change's direction, and not its size. The other quantities are unchecked. No measured shift was compared for Ga. No measured shift was compared for Lu.", "limits": "There is no silicon channel, gate metal or fixed charge, and the layer was put at the interface by hand. The potentials have no explicit long-range electrostatics. PET-MAD's energies favour large dipoles more than r²SCAN's do, so it probably exaggerates differences between layers. The slab's free faces can set its gap. The melt's height is fixed by an assumed volume for each oxide, which the added thickness mostly repeats.", "note": "This is one small glass. Its step scatters from glass to glass by 0.6 to 1.2 V, depending on the layer, so only the mean of many is a prediction. A state's shares are as the DFT code divides it among the atoms, and another division would give other shares.", "zero_of_the_shifts": "The blank only adds HfO₂ to HfO₂, which should shift nothing, yet its vacuum step lies 0.26 ± 0.05 V from that of the stack with no layer, for an unknown cause. So the zero of these shifts is unsure by about that much, and those from the blank were mostly more negative than the measured ones. This layer's mean shift is negative from the blank and positive from the stack with no layer, so the calculation doesn't show which way it moves a threshold.", "threshold_shift_of_all_cells_V": {"mean": -0.138, "standard_error": 0.07, "cells": 128, "mean_from_the_stack_with_no_layer": 0.127}, "r2SCAN": {"vacuum_step_hafnia_less_silica_eV": -1.538, "slab_gap_eV": 4.113, "highest_filled_state_shares": {"O": 0.9, "Si": 0.01, "Hf": 0.01, "Ga": 0.01, "Lu": 0.07}, "lowest_empty_state_shares": {"O": 0.43, "Si": 0.0, "Hf": 0.55, "Ga": 0.01, "Lu": 0.01}, "threshold_shift_V": -0.164, "largest_force_left_eV_per_angstrom": 0.116, "dopants": {"Ga": {"effective_coordination_number": 3.89, "oxygen_bond_angstrom": 1.867, "share_of_its_oxygens_on_Si": 0.5, "share_of_its_oxygens_on_Hf": 0.38}, "Lu": {"effective_coordination_number": 4.87, "oxygen_bond_angstrom": 2.178, "share_of_its_oxygens_on_Si": 0.5, "share_of_its_oxygens_on_Hf": 0.54}}, "Si_O_Si_bridges": 40, "oxygens_on_one_Si": 16, "O_O_bonds": 0}, "structure_from_the_learned_potentials": {"cell_angstrom": [10.5, 10.5, 29.0], "elements": "O O O O O Si Si Si Si O Si Si O O O O O O O O Si Si O O Si Si O O O O Si O O Si Si O O Si O O Si Si Si Si O Si O O O O O O Si Si O O O Si O O O O O Si O O O O O Si O O Hf O Hf Hf Hf Hf O O O O O O O O O O O Hf O O O O O O O O O O O O O O Hf Hf Hf O O O O O Hf Hf Hf O O O O O Hf Hf Hf Hf Hf Hf O Hf O Hf Hf O O O O O Hf Hf O O Hf O O O O Ga O O Ga O Lu Lu O O O O O Lu Lu O Lu O Lu O", "tags": "01101001111001001110010101100011110000111111101110000111000000000011100122111121112121122122212112121221121221212121121212212222112211112122211211111111111111111111", "positions_angstrom": [[1.5, 6.109, 8.666], [10.354, 2.019, 11.671], [0.992, 10.247, 11.37], [9.453, 1.032, 5.339], [2.099, 8.025, 12.135], [4.208, 8.184, 6.344], [9.647, 2.476, 6.134], [2.174, 8.204, 13.793], [1.997, 9.034, 10.901], [3.478, 9.601, 10.511], [7.087, 4.429, 9.626], [3.072, 6.487, 8.533], [7.533, 4.379, 8.036], [8.143, 6.752, 12.21], [8.498, 3.562, 5.721], [2.8, 2.696, 7.658], [1.841, 1.551, 9.739], [10.279, 5.38, 12.334], [5.882, 7.871, 11.374], [9.347, 2.106, 7.697], [7.524, 4.675, 6.449], [9.159, 5.891, 11.265], [7.769, 8.031, 7.778], [3.862, 4.477, 14.481], [6.704, 9.218, 7.808], [0.364, 7.212, 8.98], [1.669, 8.341, 18.037], [3.265, 4.152, 5.574], [8.193, 6.123, 6.065], [9.105, 8.671, 5.538], [0.51, 1.057, 10.541], [4.801, 2.736, 12.502], [9.586, 0.626, 9.774], [6.037, 2.169, 11.576], [9.963, 10.041, 5.851], [0.976, 9.902, 5.331], [5.645, 8.907, 6.623], [2.952, 1.328, 8.523], [5.591, 0.662, 11.093], [4.968, 5.653, 12.221], [7.182, 8.101, 12.329], [5.145, 6.463, 10.869], [9.506, 0.929, 15.817], [3.777, 3.001, 13.709], [9.795, 6.815, 10.113], [2.338, 2.895, 6.102], [8.332, 10.37, 15.353], [3.763, 6.695, 10.01], [6.161, 5.735, 9.811], [3.351, 7.867, 7.697], [0.69, 3.065, 5.97], [9.98, 10.101, 7.473], [4.397, 5.188, 6.212], [4.875, 10.237, 9.979], [5.867, 9.219, 9.205], [8.066, 9.388, 12.081], [5.934, 4.643, 6.009], [2.359, 10.478, 5.946], [3.961, 5.355, 7.781], [3.424, 9.337, 5.524], [2.252, 0.192, 7.578], [2.692, 1.472, 5.352], [4.458, 0.77, 8.787], [8.807, 7.499, 6.671], [10.143, 7.243, 7.534], [4.354, 6.725, 5.597], [1.227, 8.456, 9.575], [8.428, 4.638, 10.545], [6.327, 3.11, 10.243], [9.003, 0.622, 8.254], [7.481, 0.161, 7.825], [3.575, 7.676, 14.361], [3.997, 4.979, 23.24], [5.147, 3.228, 23.665], [8.218, 8.466, 19.491], [5.742, 3.136, 18.053], [0.339, 6.706, 18.429], [0.487, 9.994, 18.265], [10.397, 3.237, 23.669], [1.618, 10.1, 19.997], [4.064, 6.598, 19.557], [1.585, 3.267, 19.922], [2.705, 3.235, 23.616], [6.893, 4.993, 18.187], [5.468, 4.979, 21.851], [9.635, 8.347, 17.954], [1.576, 6.742, 20.041], [5.467, 8.481, 21.848], [10.394, 10.236, 23.664], [5.505, 10.295, 18.445], [7.952, 10.235, 23.614], [7.994, 8.484, 21.657], [5.468, 1.482, 21.846], [9.394, 2.105, 16.942], [2.702, 10.232, 23.611], [9.39, 6.684, 19.841], [1.564, 5.06, 18.047], [2.746, 1.487, 21.656], [1.41, 1.404, 18.224], [2.745, 8.486, 21.652], [0.305, 0.042, 16.295], [5.144, 10.231, 23.661], [5.142, 6.729, 23.663], [4.167, 4.573, 17.525], [7.588, 8.347, 15.696], [1.333, 10.237, 22.138], [2.978, 1.528, 19.546], [7.996, 4.983, 21.659], [10.393, 6.734, 23.665], [6.869, 6.919, 19.915], [7.95, 6.738, 23.614], [4.119, 10.28, 19.896], [6.586, 3.231, 22.139], [8.195, 1.528, 19.575], [1.336, 3.238, 22.14], [4.344, 1.428, 17.92], [9.415, 3.139, 19.473], [7.997, 1.487, 21.658], [6.858, 10.135, 20.013], [7.954, 3.235, 23.616], [2.999, 4.881, 19.506], [3.995, 8.48, 23.237], [9.245, 8.484, 23.242], [8.294, 4.927, 19.574], [6.582, 6.731, 22.14], [9.248, 4.984, 23.243], [2.701, 6.736, 23.607], [4.0, 1.481, 23.24], [6.378, 6.619, 16.009], [0.455, 3.27, 17.985], [6.584, 10.232, 22.139], [0.217, 8.486, 21.852], [4.154, 3.232, 19.698], [6.893, 3.208, 19.983], [9.542, 5.07, 17.788], [3.869, 2.073, 15.082], [9.249, 1.486, 23.243], [3.059, 8.432, 19.542], [0.218, 1.49, 21.852], [2.746, 4.981, 21.654], [1.331, 6.735, 22.136], [4.428, 8.646, 17.981], [1.586, 3.119, 16.206], [0.216, 4.985, 21.85], [7.362, 2.027, 12.458], [3.321, 3.712, 16.143], [10.084, 1.558, 14.371], [2.204, 2.708, 13.326], [10.082, 6.225, 14.155], [6.892, 1.359, 18.091], [0.213, 3.413, 13.25], [5.614, 6.804, 18.091], [9.604, 4.534, 14.726], [6.446, 3.437, 16.246], [8.934, 7.049, 15.366], [7.006, 8.709, 17.719], [6.642, 8.105, 13.891], [8.827, 0.673, 12.703], [1.884, 1.087, 15.017], [2.017, 9.768, 14.137], [7.958, 4.876, 16.182], [9.371, 10.378, 19.432], [5.018, 6.345, 14.185], [1.021, 7.222, 14.386]]}, "structure_after_r2SCAN": {"cell_angstrom": [10.5, 10.5, 29.0], "elements": "O O O O O Si Si Si Si O Si Si O O O O O O O O Si Si O O Si Si O O O O Si O O Si Si O O Si O O Si Si Si Si O Si O O O O O O Si Si O O O Si O O O O O Si O O O O O Si O O Hf O Hf Hf Hf Hf O O O O O O O O O O O Hf O O O O O O O O O O O O O O Hf Hf Hf O O O O O Hf Hf Hf O O O O O Hf Hf Hf Hf Hf Hf O Hf O Hf Hf O O O O O Hf Hf O O Hf O O O O Ga O O Ga O Lu Lu O O O O O Lu Lu O Lu O Lu O", "tags": "01101001111001001110010101100011110000111111101110000111000000000011100122111121112121122122212112121221121221212121121212212222112211112122211211111111111111111111", "positions_angstrom": [[1.5, 6.109, 8.666], [10.395, 2.033, 11.622], [0.97, 10.227, 11.369], [9.453, 1.032, 5.339], [2.038, 7.926, 12.06], [4.208, 8.184, 6.344], [9.647, 2.476, 6.134], [2.244, 8.012, 13.706], [1.963, 9.004, 10.881], [3.446, 9.567, 10.497], [7.086, 4.346, 9.601], [3.072, 6.487, 8.533], [7.533, 4.379, 8.036], [8.166, 6.577, 12.139], [8.498, 3.562, 5.721], [2.8, 2.696, 7.658], [1.861, 1.538, 9.738], [10.358, 5.214, 12.245], [5.906, 7.744, 11.265], [9.347, 2.106, 7.697], [7.524, 4.675, 6.449], [9.207, 5.729, 11.208], [7.769, 8.031, 7.778], [3.671, 4.326, 14.265], [6.704, 9.218, 7.808], [0.352, 7.189, 8.976], [1.768, 7.933, 17.714], [3.265, 4.152, 5.574], [8.193, 6.123, 6.065], [9.105, 8.671, 5.538], [0.537, 1.052, 10.524], [4.919, 2.622, 12.521], [9.584, 0.607, 9.785], [6.09, 2.068, 11.521], [9.963, 10.041, 5.851], [0.976, 9.902, 5.331], [5.645, 8.907, 6.623], [2.952, 1.328, 8.523], [5.597, 0.571, 11.076], [5.004, 5.461, 12.063], [7.214, 7.932, 12.201], [5.16, 6.362, 10.771], [9.512, 0.53, 15.624], [3.798, 2.768, 13.646], [9.796, 6.714, 10.082], [2.338, 2.895, 6.102], [8.291, 10.053, 15.174], [3.757, 6.67, 9.998], [6.163, 5.655, 9.712], [3.351, 7.867, 7.697], [0.69, 3.065, 5.97], [9.98, 10.101, 7.473], [4.397, 5.188, 6.212], [4.844, 10.195, 9.955], [5.841, 9.188, 9.182], [8.107, 9.212, 11.946], [5.934, 4.643, 6.009], [2.359, 10.478, 5.946], [3.961, 5.355, 7.781], [3.424, 9.337, 5.524], [2.252, 0.192, 7.578], [2.692, 1.472, 5.352], [4.458, 0.77, 8.787], [8.807, 7.499, 6.671], [10.143, 7.243, 7.534], [4.354, 6.725, 5.597], [1.174, 8.462, 9.557], [8.439, 4.502, 10.5], [6.317, 3.02, 10.188], [9.003, 0.622, 8.254], [7.481, 0.161, 7.825], [3.65, 7.435, 14.196], [4.134, 4.548, 22.892], [5.284, 2.797, 23.316], [8.348, 8.057, 19.187], [5.831, 2.688, 17.631], [0.439, 6.291, 18.094], [0.576, 9.576, 17.93], [10.534, 2.806, 23.32], [1.75, 9.764, 19.621], [4.177, 6.195, 19.285], [1.695, 2.809, 19.541], [2.842, 2.804, 23.267], [6.97, 4.551, 17.869], [5.605, 4.548, 21.503], [9.752, 7.936, 17.669], [1.692, 6.301, 19.687], [5.604, 8.05, 21.5], [10.531, 9.805, 23.315], [5.619, 9.859, 18.152], [8.089, 9.804, 23.266], [8.131, 8.053, 21.309], [5.605, 1.051, 21.498], [9.458, 1.554, 16.911], [2.84, 9.801, 23.263], [9.521, 6.261, 19.522], [1.718, 4.64, 17.679], [2.884, 1.056, 21.308], [1.646, 1.007, 17.66], [2.882, 8.055, 21.303], [0.282, -0.428, 15.99], [5.282, 9.8, 23.313], [5.279, 6.298, 23.315], [4.271, 4.265, 17.23], [7.614, 8.08, 15.459], [1.47, 9.806, 21.79], [3.108, 1.092, 19.174], [8.133, 4.552, 21.311], [10.53, 6.302, 23.316], [7.008, 6.468, 19.593], [8.088, 6.306, 23.266], [4.247, 9.844, 19.597], [6.723, 2.8, 21.791], [8.322, 1.125, 19.178], [1.473, 2.806, 21.792], [4.461, 0.963, 17.604], [9.545, 2.76, 19.223], [8.134, 1.056, 21.31], [6.999, 9.732, 19.686], [8.092, 2.804, 23.268], [3.134, 4.474, 19.185], [4.132, 8.049, 22.889], [9.382, 8.053, 22.894], [8.386, 4.519, 19.246], [6.719, 6.3, 21.791], [9.386, 4.552, 22.895], [2.838, 6.305, 23.259], [4.138, 1.05, 22.891], [6.464, 6.24, 15.742], [0.514, 2.87, 17.731], [6.721, 9.801, 21.79], [0.354, 8.055, 21.504], [4.26, 2.812, 19.338], [7.011, 2.761, 19.616], [9.647, 4.65, 17.49], [3.9, 2.005, 15.116], [9.386, 1.055, 22.895], [3.169, 8.017, 19.198], [0.356, 1.059, 21.504], [2.883, 4.55, 21.306], [1.468, 6.304, 21.788], [4.522, 8.22, 17.659], [1.384, 2.958, 15.769], [0.354, 4.554, 21.502], [7.451, 1.909, 12.337], [3.09, 3.682, 15.951], [10.064, 1.297, 14.262], [2.321, 2.255, 13.186], [10.177, 6.047, 13.977], [6.974, 0.924, 17.736], [0.394, 3.183, 13.337], [5.708, 6.364, 17.811], [9.677, 4.368, 14.59], [6.604, 3.034, 15.883], [8.995, 6.857, 15.127], [7.097, 8.299, 17.475], [6.615, 7.916, 13.733], [8.902, 0.524, 12.478], [1.997, 0.813, 15.073], [2.194, 9.569, 14.088], [7.982, 4.586, 15.879], [9.502, 9.955, 19.14], [5.05, 6.069, 14.021], [1.104, 7.039, 14.34]]}, "run_times": ["melt and quench of 2 cells with the learned potential PET-MAD, 64 runs (164 atoms): 2,304 to 6,166 s each on 4 vCPUs (AMD EPYC, Intel Xeon).", "r²SCAN relaxation, 128 runs (164 atoms): 111 to 1,505 s each on 16 vCPUs (AMD EPYC, Intel Xeon).", "HSE06 single point, 4 runs (164 atoms): 470 to 1,416 s each on 16 vCPUs (AMD EPYC, Intel Xeon)."]}